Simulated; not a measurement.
{"formula": "Sc2Zn2Ga", "space_group": "P4/mbm", "property": "orbital make-up of the electronic states", "method": {"name": "r²SCAN, with Löwdin's projections of the states", "program": "our DFT code", "known_error": "In our tests on 61 crystals, our DFT code and VASP agreed within 0.05 eV on a centre and 1 point on a share nine times in ten, but another choice of orbitals often changes a share by 10 to 60% of itself, and typically moves a centre by 0.1 eV, or by 0.3 for an early metal's d and 0.7 for a metal's p."}, "notes": ["Our DFT code projects the states on free atoms' orbitals, made orthogonal by Löwdin's method, and our own script averages over energy, so counts and shares are approximate.", "A shell's centre is the mean energy of the middle 80% of its filled states, over all its element's atoms, and its marks are the means around their 10% and 90% points. Its count includes its share of the bonds, so a formally empty shell has one too.", "In our tests against measurement (in arXiv:1505.05245 and arXiv:2007.11150), r²SCAN put the d states of Zn and Cd 1.6 to 3.2 eV too high.", "Energies are from the Fermi level, and states are counted down to −17 eV. A shell may have gaps between its marks, so its centre is a mean and needn't be a level. Weight in a distant band can pull a mark far out, and the centre too.", "Densities of states are of both spins, and are converged to about 5%, except beside narrow peaks and in dips. Those at the Fermi level are averaged over about 0.1 eV, so beside a steep edge they take in its tail.", "The rest of the states lies in shells that aren't named, such as most elements' outer s, or in no orbital, as between the atoms. Most metals' empty p shells aren't projected on, so their neighbours' counts and shares take in part of that weight.", "The d shell of Sc is wide enough to take in part of the neighbours' states, so its weight in the filled states and at the Fermi level can be too high."], "structure": {"cell": {"a": 6.568, "c": 4.205}, "sites": [["Sc", "4g", 0.171, 0.671, 0], ["Zn", "4h", 0.3695, 0.8695, 0.5], ["Ga", "2b", 0, 0, 0.5]], "relaxed_in": "r²SCAN", "starting_structure": "a calculated one from the Alexandria database"}, "values": {"filled_shells": {"Sc 3d": {"electrons_per_atom": 2.0, "centre_eV": -1.24, "lower_mark_eV": -5.1, "upper_mark_eV": -0.2}, "Zn 3d": {"electrons_per_atom": 9.9, "centre_eV": -7.31, "lower_mark_eV": -7.7, "upper_mark_eV": -7.0}, "Ga 4s": {"electrons_per_atom": 1.4, "centre_eV": -6.48, "lower_mark_eV": -8.5, "upper_mark_eV": -2.7}, "Ga 4p": {"electrons_per_atom": 3.2, "centre_eV": -2.34, "lower_mark_eV": -5.9, "upper_mark_eV": -0.5}}, "states_at_the_fermi_level_per_eV_per_atom": 0.61, "mean_states_per_eV_per_atom_in_ranges_from_the_fermi_level": {"−1.5 to 0 eV": 0.7, "−0.3 to 0 eV": 0.8, "0 to 0.3 eV": 0.46, "0 to 1.5 eV": 0.49}, "shares_at_the_fermi_level_percent": {"Sc 3d": 69, "Ga 4p": 13, "Zn 3d": 1, "the rest": 17}, "states_at_the_fermi_level_per_eV_per_atom_of_its_element": {"Sc 3d": 1.05, "Zn 3d": 0.019, "Ga 4s": 0.009, "Ga 4p": 0.41}}, "ground_state": {"method": "r²SCAN", "program": "our DFT code", "energy_above_hull_meV_per_atom": 82, "magnetic_order": "none"}, "notes_on_the_results": {"notes": ["Within 1.5 eV of the Fermi level the density of states, per eV and atom and averaged over about 0.1 eV, is highest (1.24) at −0.35 eV. It stays above half of that from −0.83 to −0.03 eV. Within 1.5 eV of the Fermi level it is lowest (0.33) at +0.40 eV."]}, "run_times": {"this_property": ["Our DFT code, r²SCAN single point with density of states (10 atoms, 324 k-points, 1,600-point k-mesh for the density of states): 28 s on 16 vCPUs (Intel Xeon)."]}}